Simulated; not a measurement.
{"material": "amorphous SiO₂/largely crystalline HfO₂ with an oxide layer of 50% Nb and 50% Zr, at 10.9×10¹⁴ cations/cm²", "family": "thinner and thicker dipole layers between amorphous silica and largely crystalline hafnia", "design": {"dopant": "Zr", "codopant": "Nb", "share": 50, "cations": 12}, "added_cations_1e14_per_cm2": {"Nb": 5.44, "Zr": 5.44}, "method": "Learned potentials made this structure. NEP89 quenched the two films, and PET-MAD relaxed them, and then, with every mass set to 25 u, melted the middle of the stack at 5000 K, held it at 3200 K for 4.5 ps, cooled it to 1400 K in 9 ps and then to 100 K, and relaxed it. r²SCAN at 500 eV (PAW, Γ point, dipole correction) then relaxed it for up to 12 steps, towards 0.12 eV/Å. Atoms tagged 0 stayed where the potentials put them, and those tagged 2 moved as one body. The undoped stacks' and crystalline oxides' values were calculated beforehand in the DFT code, with the same PAW files. A threshold shift is the vacuum step of a blank, which is the same stack with a layer of HfO₂, less this stack's. The blank's layer has as many cations as this one. What HSE06 adds to the blank is taken from a blank with eight. No cell was tested for whether bonds still join the silica to the hafnia.", "check_against_measurements": "At this dose the method failed its check. With La, Al and Y, mean shifts from the blank were 0.37 V off, where predicting no shift gives 0.29, though the three came out in the measured order. From the stack with no layer, which wasn't the check's zero, they were 0.20 V off. The measured values were interpolated or scaled from other doses, and the other elements and quantities are unchecked at this one. No measured shift was compared for Nb. No measured shift was compared for Zr.", "limits": "There is no silicon channel, gate metal or fixed charge, and the layer was put at the interface by hand. The potentials have no explicit long-range electrostatics. PET-MAD's energies favour large dipoles more than r²SCAN's do, so it probably exaggerates differences between layers. The slab's free faces can set its gap. The melt's height is fixed by an assumed volume for each oxide, which the added thickness mostly repeats.", "note": "This is one small glass. Its step scatters from glass to glass by 0.6 to 1.2 V, depending on the layer, so only the mean of many is a prediction. A state's shares are as the DFT code divides it among the atoms, and another division would give other shares.", "zero_of_the_shifts": "The blank only adds HfO₂ to HfO₂, which should shift nothing, yet its vacuum step lies 0.41 ± 0.05 V from that of the stack with no layer, for an unknown cause. So the zero of these shifts is unsure by about that much, and those from the blank were mostly more negative than the measured ones. This layer's mean shift is negative from the blank and positive from the stack with no layer, so the calculation doesn't show which way it moves a threshold.", "threshold_shift_of_all_cells_V": {"mean": -0.252, "standard_error": 0.07, "cells": 127, "mean_from_the_stack_with_no_layer": 0.148}, "r2SCAN": {"vacuum_step_hafnia_less_silica_eV": -1.42, "slab_gap_eV": 2.891, "highest_filled_state_shares": {"Si": 0.01, "O": 0.95, "Hf": 0.0, "Nb": 0.01, "Zr": 0.03}, "lowest_empty_state_shares": {"Si": 0.0, "O": 0.34, "Hf": 0.04, "Nb": 0.59, "Zr": 0.03}, "threshold_shift_V": -0.573, "largest_force_left_eV_per_angstrom": 0.094, "dopants": {"Nb": {"effective_coordination_number": 4.91, "oxygen_bond_angstrom": 1.939, "share_of_its_oxygens_on_Si": 0.1, "share_of_its_oxygens_on_Hf": 0.55}, "Zr": {"effective_coordination_number": 5.03, "oxygen_bond_angstrom": 2.066, "share_of_its_oxygens_on_Si": 0.32, "share_of_its_oxygens_on_Hf": 0.36}}, "Si_O_Si_bridges": 41, "oxygens_on_one_Si": 13, "O_O_bonds": 0}, "structure_from_the_learned_potentials": {"cell_angstrom": [10.5, 10.5, 31.0], "elements": "Si Si Si O O Si O Si O O O O O Si O Si O Si O O O Si O O Si O O O O O Si Si Si O Si Si O Si O O O O Si O Si O O O O O Si Si O O O Si Si O O O Si O O Si O O O O O O O O O O Hf O Hf Hf Hf O O Hf O O O O O O Hf Hf O Hf Hf O O Hf Hf O O Hf Hf Hf O O O Hf O Hf O Hf Hf O O O O O Hf O O Hf O O O O O O O O O O Hf O O O O O Hf O O Hf O O O Hf O O O Nb O O O O Nb Zr O O O O Zr Nb Zr O O O Nb O O O O Zr O O O O O O Nb O Zr Nb O O Zr", "tags": "011111111000010101011101111100100011001111100111110000000001000010010111211122221121122112212122121221212111221211121122111121211211222121222221111111111111111111111111111111111111111", "positions_angstrom": [[6.223, 4.49, 6.518], [6.114, 4.425, 9.628], [7.308, 1.329, 12.039], [8.29, 5.305, 14.663], [0.221, 7.756, 15.137], [1.689, 5.888, 10.207], [0.454, 7.085, 10.625], [1.519, 6.878, 14.719], [8.501, 2.469, 12.236], [4.187, 0.811, 5.867], [7.568, 8.087, 5.969], [6.368, 3.982, 8.046], [7.666, 4.291, 5.77], [2.796, 9.096, 13.013], [9.73, 7.758, 7.45], [4.571, 2.403, 11.327], [4.166, 2.169, 8.061], [2.332, 0.196, 15.481], [9.373, 4.705, 7.704], [0.688, 2.766, 13.766], [9.068, 6.349, 16.952], [0.029, 2.19, 15.086], [4.89, 8.663, 6.322], [2.37, 7.642, 13.533], [9.438, 6.669, 11.359], [5.91, 6.024, 9.995], [8.32, 6.973, 10.237], [6.564, 8.924, 10.483], [3.679, 10.112, 8.161], [10.27, 10.38, 7.178], [7.169, 10.135, 9.485], [9.988, 9.17, 8.191], [6.169, 7.696, 6.778], [6.127, 0.39, 8.343], [6.783, 7.394, 9.886], [8.797, 3.664, 11.175], [9.416, 6.224, 5.42], [9.2, 7.764, 5.915], [9.845, 3.195, 10.026], [9.447, 5.079, 11.7], [3.334, 2.677, 12.267], [2.625, 7.142, 9.713], [1.635, 8.37, 10.149], [8.571, 9.499, 8.868], [10.389, 3.931, 8.717], [2.176, 9.191, 11.424], [7.553, 0.825, 10.505], [7.44, 4.001, 10.414], [7.984, 8.93, 15.197], [2.053, 10.21, 13.953], [9.216, 4.729, 6.074], [3.746, 9.859, 6.541], [6.428, 7.874, 8.401], [5.076, 3.48, 5.912], [2.205, 9.547, 6.0], [0.645, 10.102, 5.844], [0.906, 2.618, 6.175], [0.977, 9.071, 8.812], [0.717, 1.18, 5.372], [1.039, 5.031, 9.042], [3.995, 2.358, 6.441], [5.842, 6.102, 6.48], [2.51, 2.918, 6.049], [4.596, 0.791, 8.824], [4.392, 1.033, 10.393], [0.59, 2.769, 7.795], [10.373, 3.712, 5.498], [9.323, 1.136, 15.017], [10.183, 8.895, 5.149], [9.421, 7.581, 12.633], [3.718, 1.045, 15.473], [4.413, 9.305, 13.187], [9.755, 4.704, 24.029], [10.187, 3.3, 16.279], [2.718, 7.983, 17.781], [9.156, 6.634, 19.89], [1.006, 0.569, 24.322], [6.254, 8.478, 25.418], [2.75, 3.231, 25.421], [6.254, 9.952, 24.029], [2.765, 6.128, 20.295], [9.777, 2.486, 21.83], [6.254, 1.979, 23.836], [7.934, 0.638, 18.356], [9.638, 1.151, 20.406], [4.502, 1.935, 25.794], [1.004, 1.94, 25.794], [0.919, 8.735, 21.82], [6.196, 2.247, 21.791], [9.754, 3.233, 25.421], [2.756, 9.954, 24.035], [9.702, 7.604, 21.644], [6.251, 3.23, 25.42], [7.885, 0.87, 22.219], [1.004, 7.188, 25.794], [9.757, 8.482, 25.423], [4.444, 9.903, 20.175], [2.755, 1.982, 23.835], [6.367, 0.318, 15.564], [4.504, 0.568, 24.32], [4.502, 5.816, 24.314], [6.278, 7.574, 21.729], [6.257, 7.228, 23.832], [4.564, 6.108, 22.204], [8.0, 1.935, 25.792], [0.961, 10.484, 20.238], [7.352, 2.484, 16.645], [2.904, 2.155, 21.729], [8.005, 7.185, 25.787], [1.004, 5.821, 24.318], [4.517, 4.928, 20.588], [1.0, 4.382, 25.847], [1.064, 1.337, 18.703], [9.723, 9.116, 19.944], [3.037, 3.65, 16.937], [4.503, 4.376, 25.842], [8.022, 10.248, 20.505], [1.209, 3.389, 21.958], [9.76, 1.984, 23.837], [2.755, 8.48, 25.421], [4.59, 0.844, 22.184], [2.879, 3.626, 20.145], [1.083, 0.909, 22.086], [4.536, 3.455, 22.024], [8.002, 4.377, 25.843], [7.978, 6.159, 22.17], [9.757, 9.954, 24.034], [6.119, 3.628, 20.029], [6.287, 5.65, 16.81], [6.253, 4.702, 24.029], [2.561, 7.615, 21.682], [5.181, 2.025, 17.898], [4.506, 7.183, 25.787], [2.753, 7.231, 23.834], [9.765, 7.234, 23.835], [6.303, 1.094, 20.117], [8.003, 5.816, 24.316], [0.906, 6.145, 22.024], [2.751, 4.704, 24.032], [8.004, 0.566, 24.321], [4.506, 9.625, 25.846], [8.003, 9.626, 25.846], [1.006, 9.63, 25.851], [8.316, 0.087, 16.321], [0.869, 7.448, 18.314], [4.626, 8.916, 18.34], [8.09, 8.713, 21.982], [6.221, 9.16, 14.007], [2.53, 8.889, 19.818], [5.474, 8.199, 15.754], [0.949, 5.507, 14.12], [6.335, 9.095, 20.361], [1.266, 4.748, 20.517], [4.096, 5.082, 16.12], [4.872, 3.64, 10.285], [2.514, 6.707, 16.033], [5.913, 2.129, 12.204], [4.343, 8.596, 21.721], [1.302, 2.937, 17.632], [5.826, 7.542, 17.424], [8.901, 7.222, 14.529], [2.97, 0.819, 20.251], [6.174, 6.216, 20.188], [6.832, 7.638, 13.382], [9.554, 7.752, 18.169], [2.399, 9.529, 16.576], [0.838, 4.554, 18.72], [9.641, 9.359, 17.243], [7.199, 0.032, 13.001], [7.93, 4.948, 20.42], [8.151, 3.879, 18.583], [3.544, 4.937, 14.271], [2.128, 5.074, 11.448], [4.152, 6.461, 17.867], [7.432, 8.116, 18.073], [7.9, 3.403, 21.854], [5.31, 1.861, 16.02], [5.395, 3.518, 15.33], [2.14, 4.087, 13.195], [6.978, 2.312, 18.56], [9.865, 4.239, 20.735], [1.248, 1.365, 15.911], [8.108, 4.607, 16.43]]}, "structure_after_r2SCAN": {"cell_angstrom": [10.5, 10.5, 31.0], "elements": "Si Si Si O O Si O Si O O O O O Si O Si O Si O O O Si O O Si O O O O O Si Si Si O Si Si O Si O O O O Si O Si O O O O O Si Si O O O Si Si O O O Si O O Si O O O O O O O O O O Hf O Hf Hf Hf O O Hf O O O O O O Hf Hf O Hf Hf O O Hf Hf O O Hf Hf Hf O O O Hf O Hf O Hf Hf O O O O O Hf O O Hf O O O O O O O O O O Hf O O O O O Hf O O Hf O O O Hf O O O Nb O O O O Nb Zr O O O O Zr Nb Zr O O O Nb O O O O Zr O O O O O O Nb O Zr Nb O O Zr", "tags": "011111111000010101011101111100100011001111100111110000000001000010010111211122221121122112212122121221212111221211121122111121211211222121222221111111111111111111111111111111111111111", "positions_angstrom": [[6.223, 4.49, 6.518], [6.136, 4.444, 9.626], [7.332, 1.371, 11.992], [8.328, 5.441, 14.477], [0.295, 7.913, 15.005], [1.725, 5.907, 10.125], [0.507, 7.09, 10.593], [1.566, 7.002, 14.588], [8.507, 2.513, 12.227], [4.187, 0.811, 5.867], [7.568, 8.087, 5.969], [6.368, 3.982, 8.046], [7.666, 4.291, 5.77], [2.849, 9.189, 12.885], [9.73, 7.758, 7.45], [4.586, 2.414, 11.317], [4.166, 2.169, 8.061], [2.355, 0.351, 15.295], [9.373, 4.705, 7.704], [0.645, 2.907, 13.57], [9.077, 6.556, 16.727], [0.012, 2.316, 14.893], [4.89, 8.663, 6.322], [2.428, 7.735, 13.402], [9.473, 6.705, 11.318], [5.922, 6.038, 10.0], [8.345, 6.986, 10.201], [6.579, 8.94, 10.476], [3.679, 10.112, 8.161], [10.27, 10.38, 7.178], [7.176, 10.152, 9.477], [9.988, 9.17, 8.191], [6.169, 7.696, 6.778], [6.127, 0.39, 8.343], [6.8, 7.408, 9.882], [8.822, 3.707, 11.174], [9.416, 6.224, 5.42], [9.2, 7.764, 5.915], [9.87, 3.21, 10.038], [9.495, 5.12, 11.672], [3.353, 2.706, 12.263], [2.653, 7.159, 9.622], [1.676, 8.376, 10.098], [8.571, 9.499, 8.868], [10.389, 3.931, 8.717], [2.25, 9.251, 11.308], [7.559, 0.878, 10.457], [7.473, 4.039, 10.401], [7.986, 9.051, 15.102], [2.088, 10.318, 13.784], [9.216, 4.729, 6.074], [3.746, 9.859, 6.541], [6.428, 7.874, 8.401], [5.076, 3.48, 5.912], [2.205, 9.547, 6.0], [0.645, 10.102, 5.844], [0.906, 2.618, 6.175], [0.977, 9.071, 8.812], [0.717, 1.18, 5.372], [1.046, 5.037, 8.995], [3.995, 2.358, 6.441], [5.842, 6.102, 6.48], [2.51, 2.918, 6.049], [4.596, 0.791, 8.824], [4.397, 1.044, 10.393], [0.59, 2.769, 7.795], [10.373, 3.712, 5.498], [9.311, 1.258, 14.851], [10.183, 8.895, 5.149], [9.468, 7.67, 12.549], [3.725, 1.229, 15.267], [4.459, 9.395, 13.067], [9.733, 5.078, 23.796], [10.176, 3.444, 16.074], [2.75, 8.14, 17.603], [9.169, 6.894, 19.673], [0.984, 0.943, 24.089], [6.233, 8.852, 25.186], [2.729, 3.605, 25.188], [6.233, 10.325, 23.797], [2.723, 6.422, 20.06], [9.751, 2.78, 21.588], [6.232, 2.353, 23.603], [7.915, 0.836, 18.177], [9.633, 1.433, 20.168], [4.481, 2.308, 25.561], [0.983, 2.313, 25.561], [0.912, 9.056, 21.615], [6.165, 2.59, 21.562], [9.732, 3.607, 25.188], [2.734, 10.328, 23.803], [9.693, 7.911, 21.418], [6.23, 3.604, 25.188], [7.89, 1.218, 21.987], [0.983, 7.561, 25.562], [9.736, 8.856, 25.19], [4.418, 10.169, 19.931], [2.733, 2.356, 23.603], [6.351, 0.461, 15.414], [4.482, 0.942, 24.088], [4.48, 6.19, 24.082], [6.262, 7.885, 21.493], [6.236, 7.602, 23.599], [4.549, 6.448, 21.939], [7.978, 2.309, 25.56], [0.946, 10.757, 20.038], [7.378, 2.636, 16.445], [2.892, 2.481, 21.49], [7.984, 7.559, 25.555], [0.982, 6.195, 24.086], [4.491, 5.256, 20.308], [0.979, 4.756, 25.615], [1.067, 1.549, 18.469], [9.721, 9.372, 19.73], [3.065, 3.807, 16.697], [4.481, 4.75, 25.609], [8.02, 10.535, 20.301], [1.197, 3.715, 21.71], [9.739, 2.358, 23.605], [2.733, 8.854, 25.188], [4.582, 1.202, 21.966], [2.864, 3.914, 19.891], [1.047, 1.249, 21.864], [4.513, 3.807, 21.767], [7.981, 4.751, 25.611], [7.948, 6.482, 21.929], [9.735, 10.328, 23.802], [6.083, 3.923, 19.758], [6.341, 5.8, 16.691], [6.232, 5.075, 23.796], [2.545, 7.921, 21.444], [5.186, 2.2, 17.683], [4.484, 7.557, 25.555], [2.731, 7.605, 23.601], [9.743, 7.607, 23.602], [6.314, 1.392, 19.918], [7.981, 6.19, 24.084], [0.873, 6.465, 21.779], [2.729, 5.078, 23.8], [7.982, 0.94, 24.088], [4.485, 9.998, 25.613], [7.981, 10.0, 25.614], [0.985, 10.004, 25.618], [8.297, 0.248, 16.175], [0.89, 7.624, 18.144], [4.626, 9.057, 18.176], [8.079, 9.029, 21.763], [6.241, 9.216, 13.904], [2.512, 9.152, 19.595], [5.476, 8.277, 15.652], [0.986, 5.62, 14.022], [6.319, 9.402, 20.141], [1.235, 5.033, 20.257], [4.156, 5.254, 15.943], [4.902, 3.644, 10.28], [2.567, 6.853, 15.901], [5.923, 2.139, 12.204], [4.318, 8.924, 21.499], [1.314, 3.135, 17.407], [5.87, 7.666, 17.334], [8.96, 7.364, 14.46], [2.95, 1.079, 20.065], [6.17, 6.539, 19.917], [6.859, 7.696, 13.286], [9.588, 7.969, 17.957], [2.441, 9.699, 16.408], [0.821, 4.766, 18.467], [9.704, 9.582, 17.057], [7.258, 0.055, 12.919], [7.914, 5.233, 20.184], [8.162, 4.076, 18.384], [3.603, 5.113, 14.101], [2.225, 5.107, 11.35], [4.185, 6.57, 17.776], [7.474, 8.34, 17.894], [7.867, 3.737, 21.622], [5.325, 2.038, 15.8], [5.472, 3.709, 15.15], [2.186, 4.185, 13.105], [6.968, 2.533, 18.356], [9.839, 4.52, 20.5], [1.254, 1.515, 15.696], [8.142, 4.747, 16.23]]}, "run_times": ["melt and quench of 2 cells with the learned potential PET-MAD, 64 runs (183 atoms): 2,606 to 5,944 s each on 4 vCPUs (AMD EPYC, Intel Xeon).", "r²SCAN relaxation, 127 runs (183 atoms): 111 to 763 s each on 16 vCPUs (AMD EPYC, Intel Xeon).", "HSE06 single point, 4 runs (183 atoms): 611 to 882 s each on 16 vCPUs (AMD EPYC, Intel Xeon)."]}